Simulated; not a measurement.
{"formula": "Hf3Te2", "space_group": "I4/mmm", "property": "surface energy and work function", "of": {"face": "(0 0 1)", "termination": "Te, with Hf at 1.31 Å beneath it as cut"}, "method": {"name": "r²SCAN+rVV10 on a slab", "program": "dft", "known_error": "In our r²SCAN tests, work functions were 0.2 eV too low on average and up to 0.7 (37 faces of 16 crystals), and five elements' mean surface energies within 21% of measurement; compounds' are untested."}, "notes": ["The surface stress is rough: in our test on one face of a metal, it went from 0.8 to 1.9 N/m with the mesh and the thickness.", "Layers, chains or molecules can stay where the learned potential left them, with forces under the limit, so the outer atoms' moves are unsure.", "The cut breaks no bond between nearest neighbours.", "The slab is bare and stoichiometric. A learned potential (PET-OMat) chose its cut and starting positions, from which r²SCAN+rVV10 relaxed it. A reconstruction may have been missed, and no other thickness was tried.", "The values leave out spin–orbit coupling."], "structure": {"cell": {"a": 3.683, "c": 18.253}, "sites": [["Hf", "2a", 0, 0, 0], ["Hf", "4e", 0, 0, 0.4064], ["Te", "4e", 0, 0, 0.1657]], "relaxed_in": "r²SCAN+rVV10", "starting_structure": "a calculated one from the Materials Project", "slab": {"atoms": 10, "thickness_A": 18.3, "surface_cell": {"a": 3.68, "b": 3.68, "gamma": 90.0}}}, "values": {"surface_energy_J_per_m2": 0.23, "cleavage_energy_meV_per_A2": 28.7, "work_function_eV": 4.09, "tensile_surface_stress_averaged_over_directions_N_per_m": 0.0, "outer_atoms_move_out_from_slab_middle_A": {"Te": 0.0}}, "ground_state": {"method": "r²SCAN+rVV10", "program": "dft", "energy_above_hull_meV_per_atom": 0, "magnetic_order": "none"}, "run_times": {"this_property": ["The learned potential PET-OMat, first guess at the structure, which DFT may not use (5 atoms): 7 s on 4 vCPUs (AMD EPYC).", "The learned potential PET-OMat, screening and relaxations of candidate slabs (at most 112 atoms, 13 faces): 2.1 min on 16 vCPUs (AMD EPYC).", "r²SCAN+rVV10 relaxation in a fixed cell (10 atoms, 100 k-points, cell with vacuum, 3 steps): 29 s on 16 vCPUs (AMD EPYC).", "r²SCAN+rVV10 single point, 2 runs: 28 s (10 atoms, 225 k-points, cell with vacuum) and 64 s (5 atoms, 1,800 k-points) on 4 vCPUs (AMD EPYC).", "Together these used 48 vCPU-minutes."]}}